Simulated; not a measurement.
{"material": "amorphous Ge₄₃Te₃₈Se₁₉", "nominal_atomic_percent": {"Ge": 43.0, "Se": 19.0, "Te": 38.0}, "how_its_cells_were_made": "A learned potential (a NEP) cooled 6 melts of about 100 atoms (starting temperature 1200 K) at 0.7 to 2.1 K/ps, under 0.3 GPa, and another, PET-MAD, annealed them. VASP, in r²SCAN+rVV10 without spin, then relaxed each glass's atoms and volume at 0 K. The melts were cooled under a load, which was chosen to bring six trial glasses near their measured densities. So fast a quench leaves more disorder than a real glass has, and the composition may really crystallise or unmix.", "remarks": ["Some of these results are doubtful; see the notes after them."], "cells": 5, "density": {"method": "The volume that VASP's r²SCAN+rVV10 gave after the learned potential's quench.", "known_error": "It was about 4% under the measured density in 32 chalcogenide glasses and films.", "g_per_cm3": 5.19}, "thermal_conductivity": {"method": "Calculated by the harmonic theory of Allen and Feldman, in r²SCAN+rVV10 without spin, by our plane-wave PAW DFT code. That relaxed each cell's atoms again at its volume, to 0.003 eV/Å, and found its force constants by perturbation theory, at 300 eV and Γ. They were interpolated to 4×4×4 wavevectors, with the long-ranged forces of the Born charges. Those forces are left out in cells 3, 4 and 5, where the filled and empty levels at that k-point, which may be a defect's, lie within 0.5 eV, and the levels there are smeared by 0.05 eV. A mode's diffusivity sums its couplings to the others by the heat flux, and we gave that sum's delta function a Gaussian's standard deviation of 0.33 to 0.34 meV, which is four spacings of the lower half of the modes. The modes have Bose–Einstein statistics, and the structure is frozen at every temperature. Anharmonicity, the long free paths of sound waves, any electrons' heat and a film's interfaces are left out.", "known_error": "It usually reads low, and it failed its check on changes. For about 35 chalcogenide glasses and films at room temperature, it gave a median of about 0.75 of the measured value, and 0.6 to 1.15 for eight in ten. Most bulk selenides read about 0.7, as did Ge₂Sb₂Te₅, the best-measured film, while one laboratory's films and two Te-rich glasses mostly read high. It followed the changes among bulk Ge–Ga–Se glasses, but among like tellurides it did worse than assuming none. Other temperatures are unchecked, and many such glasses soften or crystallise below 600 K.", "numerical_tests": "In tests on about ten chalcogenide cells, another k-point moved the value at 300 K by up to 4%, and the recommended 500 eV by about 1% at most. Leaving out the Born charges' forces lowered it by 2 to 6%. VASP's force constants, with our own sum, gave 7% more in one cell. Twice the atoms moved GeSe₂'s by −1 ± 3%.", "at_300_k_w_per_m_k": 0.16, "its_standard_error_over_the_cells": 0.003, "by_cell_at_300_k_w_per_m_k": {"1": 0.153, "2": 0.171, "3": 0.162, "4": 0.153, "5": 0.163}, "thermal_diffusivity_at_300_k_mm2_per_s": 0.122, "by_temperature_w_per_m_k": {"100 K": 0.148, "150 K": 0.155, "200 K": 0.158, "250 K": 0.159, "300 K": 0.16, "400 K": 0.161, "500 K": 0.161, "600 K": 0.162}}, "minimum_thermal_conductivity": {"method": "Cahill and Pohl's formula, for comparison, with the speeds of sound from Voigt's averages of VASP's r²SCAN+rVV10 elastic constants. For those a learned potential proposed how the ions follow a strain.", "known_error": "It reads high. For about 35 chalcogenides, the value at 300 K was a median 1.3 times the measured one, and 1.1 to 2.1 for eight in ten. Such cells' Young's moduli average about 14% under the measured ones, so the speeds are probably a little low.", "longitudinal_and_transverse_speeds_km_per_s": [2.55, 1.42], "at_300_k_w_per_m_k": 0.3, "at_high_temperature_w_per_m_k": 0.31}, "thermodynamics": {"method": "Our harmonic sums over the same r²SCAN+rVV10 modes of our DFT code, at constant volume.", "known_error": "They weren't checked against measurements. They leave out anharmonicity, expansion, the glass transition and the configurational entropy.", "heat_capacity_j_per_g_k": {"100 K": 0.198, "150 K": 0.229, "200 K": 0.242, "250 K": 0.249, "300 K": 0.253, "400 K": 0.258, "500 K": 0.26, "600 K": 0.261}, "vibrational_entropy_at_300_k_j_per_k_and_mole_of_atoms": 43.9, "zero_point_energy_mev_per_atom": 22.9}, "vibrations": {"method": "Our sums over the same harmonic r²SCAN+rVV10 modes and Allen–Feldman diffusivities of our DFT code, with the cells pooled. A participation ratio is 1 where all atoms share a mode's energy equally.", "known_error": "They weren't checked against measurements. In four cells of various glasses, VASP's wavenumbers agreed within about 5 cm⁻¹ (root mean square). So small a cell describes the lowest band poorly, and overstates a localised mode's participation ratio.", "columns": ["per cent of the modes", "their mean diffusivity in mm²/s", "per cent of the conductivity at 300 K", "their mean participation ratio at Γ", "per cent of the infrared intensity at Γ, by the Born charges of cells 1 and 2"], "by_wavenumber_per_cm": {"0 to 20": [1.9, 0.619, 9.8, 0.36, 0.2], "20 to 40": [9.0, 0.312, 23.9, 0.43, 2.8], "40 to 60": [13.4, 0.22, 25.1, 0.46, 5.1], "60 to 80": [13.8, 0.16, 18.6, 0.47, 6.8], "80 to 100": [11.2, 0.11, 10.3, 0.41, 6.6], "100 to 120": [5.9, 0.057, 2.8, 0.26, 7.1], "120 to 140": [5.9, 0.044, 2.1, 0.2, 11.4], "140 to 160": [6.2, 0.036, 1.8, 0.18, 10.7], "160 to 180": [6.5, 0.033, 1.7, 0.16, 11.0], "180 to 200": [6.4, 0.026, 1.3, 0.14, 11.0], "200 to 220": [6.1, 0.026, 1.2, 0.13, 10.0], "220 to 240": [5.4, 0.016, 0.7, 0.09, 7.7], "240 to 260": [3.8, 0.011, 0.3, 0.07, 4.6], "260 to 280": [2.7, 0.008, 0.2, 0.06, 2.6], "280 to 300": [1.7, 0.003, 0.0, 0.04, 2.5], "300 to 320": [0.1, 0.0, 0.0, 0.03, 0.0]}}, "notes_on_the_results": {"remarks": ["1 of the 6 melts showed Bragg peaks at first, and ended amorphous only when cooled again, faster.", "1 of the 6 melts ended with crystallites or stacked layers, and is left out."]}, "run_times": ["r²SCAN+rVV10 relaxation, perturbation theory with a field and Allen–Feldman sums in our DFT code, 2 runs (100 atoms): 914 to 1,130 s each on 16 vCPUs (AMD EPYC).", "r²SCAN+rVV10 relaxation, perturbation theory and Allen–Feldman sums in our DFT code, 3 runs (100 atoms): 882 to 1,138 s each on 16 vCPUs (AMD EPYC)."]}